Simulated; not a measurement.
{"formula": "Mg2HgCdS4", "space_group": "I-42m", "property": "spin–orbit splittings at the band edges", "method": {"name": "r²SCAN with spin–orbit coupling", "program": "dft", "known_error": "In our tests on 11 semiconductors with no atom heavier than tellurium, r²SCAN's split-off energies were typically 5% under the measured ones (in Carrier and Wei, arXiv:cond-mat/0403409), while its gaps are usually too narrow, and its spin splittings have had only one test against measurement (Sakano et al., arXiv:1205.3005)."}, "notes": ["The bands, and so the gap, were made self-consistent with spin–orbit coupling, with no atom moved.", "The remaining notes are on the crystal's structure and ground state.", "The gap in r²SCAN is typically 20 to 30% too narrow, by our tests."], "values": {"r²SCAN_gap_without_the_coupling_eV": 2.03, "r²SCAN_gap_with_the_coupling_eV": 2.02, "valence_top_at": "Γ", "conduction_bottom_at": "Γ", "valence_spin_splitting_meV": 2, "valence_spin_splitting_coefficient_α_eV_Å": 0.13, "conduction_spin_splitting_meV": 0, "conduction_spin_splitting_coefficient_α_eV_Å": "under 0.05"}, "structure": {"cell": {"a": 5.798, "c": 11.477}, "sites": [["Mg", "4d", 0, 0.5, 0.25], ["Hg", "2a", 0, 0, 0], ["Cd", "2b", 0, 0, 0.5], ["S", "8i", 0.2479, 0.2479, 0.3674]], "relaxed_in": "r²SCAN", "starting_structure": "a calculated one from the Alexandria database"}, "ground_state": {"method": "r²SCAN", "program": "dft", "energy_above_hull_meV_per_atom": 27, "magnetic_order": "none"}, "notes_on_the_results": {"notes": ["Without the coupling, the valence edge at Γ has three levels within 208 meV. With it, the second pair of levels there lies 13 meV lower than the first, and the third 221 meV lower. The closest fit to one threefold level has a split-off energy of 21 meV. That doesn't count as a value, since unrelated levels can fit so small an energy by chance.", "Without the coupling, the conduction edge isn't a threefold level that lies clear of the other bands, so it gets no split-off energy.", "Spins at the valence edge: the band's two branches lie 2.1 meV apart. The edge lies 0.008 Å⁻¹ from Γ, where time reversal makes them meet, and under 1 meV higher than the band there. Near Γ they part by 2αk, with a linear coefficient α of 0.13 eV Å across [0 0 1] and next to nothing along it. The two branches carry next to no spin. What they have is about 1% of a full spin, and its share on one axis, 50%, doesn't count.", "Spins at the conduction edge: the band's two branches lie within 1 meV of each other. Near Γ they have no splitting that is linear in k, or one with a coefficient under 0.05 eV Å."]}, "run_times": {"this_property": ["r²SCAN+SOC single point with band energies (8 atoms, 75 k-points, with a search for the band edges): 45 s on 16 vCPUs (Intel Xeon)."]}}